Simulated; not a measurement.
{"formula": "V3Se2S2", "space_group": "C2/m", "property": "electric field gradients and quadrupole couplings", "method": {"name": "r²SCAN", "program": "dft", "known_error": "In our tests on 74 crystals, none a known magnet or with a U, 83 quadrupole couplings lay typically 10% from the measured ones, but small ones can be far off, and in four salts with nearly degenerate d orbitals Fe's Mössbauer splittings were mostly 1.6 to 3 times too large."}, "notes": ["The gradients are for atoms at rest. Vzz is the tensor's principal value of largest size. A coupling is the size of eQVzz/h, for the isotope's tabulated quadrupole moment Q (Stone, IAEA, INDC(NDS)-0833, 2021). A site's number counts its element's sites in the structure's order.", "The gradients are those of the magnetic state, whose order, uneven filling of the orbitals or slight distortion can give a site a gradient or an asymmetry that the structure's symmetry forbids. Where it makes a site's atoms differ, the largest is given. An NQR line leaves out the hyperfine field of that order, which would split it.", "The remaining notes are on the crystal's structure and ground state.", "r²SCAN can give a metal moments that are too large, or that the real one lacks, and can choose the wrong order.", "r²SCAN's large moments on V made several metals' volumes over 5% too large in our tests."], "caution": "Some of these results are doubtful; see the notes after them.", "structure": {"cell": {"a": 13.225, "b": 3.537, "c": 6.189, "beta": 118.33}, "sites": [["V", "2a", 0, 0, 0], ["V", "4i", 0.26, 0, 0.3044], ["Se", "4i", 0.3663, 0, 0.0339], ["S", "4i", 0.1204, 0, 0.4414]], "relaxed_in": "r²SCAN", "starting_structure": "a calculated one from the Alexandria database"}, "values": {"sites": {"V1": {"Vzz_1e21_V_per_m2": 2.71, "asymmetry": 0.78, "Vzz_axis": "at 66° to its shortest bond (to S)", "isotope": "51V", "quadrupole_coupling_size_MHz": 3.41, "highest_NQR_line_MHz": 0.683}, "V2": {"Vzz_1e21_V_per_m2": -3.0, "asymmetry": 0.2, "Vzz_axis": "towards a neighbouring Se", "isotope": "51V", "quadrupole_coupling_size_MHz": 3.77, "highest_NQR_line_MHz": 0.805}, "Se": {"Vzz_1e21_V_per_m2": -3.72, "asymmetry": 0.26}, "S": {"Vzz_1e21_V_per_m2": -1.62, "asymmetry": 0.85, "isotope": "33S", "quadrupole_coupling_size_MHz": 2.73, "highest_NQR_line_MHz": 1.52}}}, "ground_state": {"method": "r²SCAN", "program": "dft", "energy_above_hull_meV_per_atom": 0, "magnetic_order": "antiferromagnetic"}, "notes_on_the_results": {"notes": ["By Löwdin's projections, V1's d orbitals hold 3.74 electrons, and dxy + dx²−y² − (dxz + dyz)/2 − dz² is +0.19, with z along the axis of Vzz; V2's d orbitals hold 3.76 electrons, and dxy + dx²−y² − (dxz + dyz)/2 − dz² is −0.25, with z along the axis of Vzz. These counts move charge from anions to cations, so they compare only between sites with like neighbours, and to about 0.03 electron. A positive imbalance makes Vzz more positive, but uneven p orbitals, which aren't counted, often outweigh it.", "At Se and S, a coarser mesh of k-points may change the gradient by up to a quarter, or by 0.04 × 10²¹ V/m² where it is small.", "Where the asymmetry is near 1, Vzz's sign and axis say little.", "The remaining notes are on the crystal's structure and ground state.", "In its magnetic order, a distortion strains the crystal by up to 0.9% and shifts atoms by up to 0.03 Å, which is averaged out in the structure that is given.", "The ground state's bands, in r²SCAN, touch or overlap only slightly, and that functional can close a real gap."]}, "run_times": {"this_property": ["r²SCAN single point with electric field gradients, 2 runs (14 atoms, spin-polarised): 43 s (384 k-points) and 2.3 min (880 k-points) on 16 vCPUs (AMD EPYC).", "r²SCAN single point (14 atoms, 384 k-points, spin-polarised): 71 s on 16 vCPUs (AMD EPYC).", "Together these used 67 vCPU-minutes."]}}